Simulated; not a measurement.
{"formula": "Ni3O4", "space_group": "Fd-3m", "property": "surface energy and work function", "of": {"face": "(1 0 0)", "termination": "half a plane of Ni, with Ni2O4 at 1.01 Å beneath it as cut"}, "method": {"name": "r²SCAN on a slab", "program": "dft", "known_error": "In our r²SCAN tests on four faces of Fe and Ni, work functions were 0.25 to 1.0 eV too low, and Fe's mean surface energy matched measurement; other magnets' are untested."}, "notes": ["The slab was started in the crystal's magnetic order, and no other was tried at the face.", "The surface stress is rough: in our test on one face of a metal, it went from 0.8 to 1.9 N/m with the mesh and the thickness.", "The moments are sizes, for each element's outermost atoms, however deep those lie. Each is within a sphere whose radius is about 0.4 of its atom's shortest bond, so a change in that bond at the face changes the value by that alone.", "The cut leaves half of one plane on each side, and a face that ends in a whole plane can have very different values.", "The cut breaks 18.2 Ni–O (1.87 to 1.96 Å) bonds per nm², for the two new faces together.", "The slab's atoms weren't shaken in DFT, so any distortion that orders the orbitals at the face may have been missed. In our tests with a U on six faces whose ions have a choice of orbitals, shaking lowered two surface energies, by 12 and 23%.", "The slab is bare and stoichiometric. A learned potential (PET-OMat) chose its cut and starting positions, from which r²SCAN relaxed it. A reconstruction may have been missed, and no other thickness was tried.", "The remaining notes are on the crystal's structure and ground state.", "Without a U, r²SCAN can turn an insulating oxide or halide with moments into a metal.", "r²SCAN can give a metal moments that are too large, or that the real one lacks, and can choose the wrong order."], "caution": "Some of these results are doubtful; see the notes after them.", "values": {"surface_energy_J_per_m2": 1.27, "work_function_eV": 5.49, "tensile_surface_stress_averaged_over_directions_N_per_m": 0.0, "outer_atoms_move_out_from_slab_middle_A": {"Ni": -1.13}, "moment_within_spheres_of_topmost_atoms_μB": {"Ni": 1.39}, "their_moment_within_spheres_in_the_crystal_μB": {"Ni": 1.7}}, "structure": {"origin_choice": 2, "cell": {"a": 8.111}, "sites": [["Ni", "8a", 0.125, 0.125, 0.125], ["Ni", "16d", 0.5, 0.5, 0.5], ["O", "32e", 0.2583, 0.2583, 0.2583]], "relaxed_in": "r²SCAN", "starting_structure": "a guess, made by putting other elements into another crystal's structure, and relaxing or resizing it with learned potentials", "slab": {"atoms": 84, "thickness_A": 12.2, "surface_cell": {"a": 8.11, "b": 8.11, "gamma": 90.0}}}, "ground_state": {"method": "r²SCAN", "program": "dft", "energy_above_hull_meV_per_atom": 0, "magnetic_order": "ferrimagnetic"}, "notes_on_the_results": {"notes": ["Relaxing moves Ni atoms by up to 1.1 Å, so the values are of a face that has rearranged, and may no longer end as it was cut.", "In r²SCAN+U (U = 2.4 eV on Ni) the crystal is a metal. Here it's relaxed and cut without the U, which our slabs keep only for closed shells, or for magnets with a clear gap. The slab's d or f electrons may still have settled in other orbitals than the crystal's, which isn't checked directly.", "Another cut of this face gives 1.19 J/m², as the mean of its two sides.", "The remaining notes are on the crystal's structure and ground state.", "The crystal's relaxation began in space group I4_1/amd with 14 atoms in the primitive cell, and ended within 0.03 Å of the higher symmetry of space group Fd-3m."]}, "run_times": {"this_property": ["The learned potential PET-OMat, first guess at the structure, which DFT may not use (14 atoms): 12 s on 4 vCPUs (Intel Xeon).", "The learned potential PET-OMat, screening and relaxations of candidate slabs, 4 runs: from 1.7 min (at most 96 atoms, 1 face) to 4.8 min (at most 96 atoms, 6 faces) on 16 vCPUs, summing to 12 min.", "r²SCAN relaxation in a fixed cell, 6 runs (spin-polarised, cell with vacuum): from 64 s (42 atoms, 49 k-points, 5 steps) to 5.2 min (70 atoms, 28 k-points, 6 steps) on 16 vCPUs (AMD EPYC), summing to 19 min.", "r²SCAN single point, 11 runs (spin-polarised): from 39 s (14 atoms, 1,600 k-points) to 7.4 min (70 atoms, 60 k-points, cell with vacuum) on 16 vCPUs, summing to 30 min.", "Together these used 16 vCPU-hours.", "These runs were for 6 cuts of its faces together."]}}